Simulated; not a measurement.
{"formula": "Sr2MgSi2O7", "space_group": "P-42_1m", "property": "relaxed structure and formation energy", "method": {"name": "r²SCAN", "program": "dft", "known_error": "On oxides and halides in our tests, it missed measured formation enthalpies by 0.07 eV per atom and volumes by 1% on average. Its competing phases and elements may have used one too. Put on one zero, their energies agreed within 0.13 meV per atom in nine of ten, but about one magnetic run in fifty ended in another state."}, "notes": ["A learned potential took the relaxation's first steps, and DFT finished it. No distortion of lower symmetry was looked for, except any that an order of spins or orbitals brings, so the crystal may be unstable against one.", "The hull is built from a list of measured and predicted phases of these elements, in the same method. Most of those were relaxed by a learned potential and then loosely by DFT, which in a few left the potential's cell as it was.", "A label such as O1 counts that element's sites, in the structure's order.", "The formation energy is relative to fcc Sr (ferromagnetic in r²SCAN, unlike the real metal; the moments lower that metal by about 8 meV per Sr atom), hcp Mg, diamond Si and O₂ molecules.", "The gap in r²SCAN is typically 20 to 30% too narrow, by our tests."], "caution": "Some of these results are doubtful; see the notes after them.", "values": {"formation_energy_eV_per_atom": -3.246, "energy_above_hull_meV_per_atom": 0, "cohesive_energy_eV_per_atom": 6.12, "band_gap_eV": 5.26, "gap_is_direct": false, "least_direct_gap_eV": 5.54, "density_g_per_cm3": 3.68, "volume_Å3_per_atom": 13.81, "magnetic_order": "none", "dimensions_of_bonding": 3, "is_polar": false, "nearest_neighbours_Å": {"Si–O": 1.6, "Mg–O": 1.94, "Sr–O": 2.55}, "neighbours": {"Sr": "8 O at 2.55 to 2.78 Å", "Mg": "4 O at 1.94 Å [MgO₄ tetrahedron, angles 106 to 116°]", "Si": "4 O (1 at 1.60, 2 at 1.63 and 1 at 1.67 Å) [SiO₄ tetrahedron, angles 103 to 117°]", "O1": "2 Si at 1.67 Å (141° apart) and 2 Sr at 2.58 Å", "O2": "1 Si at 1.60 Å and 3 Sr (1 at 2.57 and 2 at 2.74 Å)", "O3": "1 Si at 1.63 Å, 1 Mg at 1.94 Å and 2 Sr at 2.55 and 2.78 Å"}, "shortest_distances_of_other_pairs_Å": {"Mg–Si": 3.11, "Si–Si": 3.14, "Sr–Si": 3.16, "Sr–Sr": 3.75, "Sr–Mg": 3.92}, "lowest_mixture_of_other_formulas": [{"formula": "SrSiO3", "space_group": "C2/c", "share_of_atoms": 0.417, "formation_energy_eV_per_atom": -3.271, "structure_is_from": "the Materials Project"}, {"formula": "Sr3MgSi2O8", "space_group": "C2/c", "share_of_atoms": 0.389, "formation_energy_eV_per_atom": -3.258, "structure_is_from": "the Materials Project"}, {"formula": "Mg2SiO4", "space_group": "Pnma", "share_of_atoms": 0.194, "formation_energy_eV_per_atom": -3.079, "structure_is_from": "the Materials Project"}], "energy_above_that_mixture_meV_per_atom": -18}, "measured": ["Measured at 293 K: a = 8.011 Å and c = 5.164 Å (Endo et al., Inorganic Chemistry, 2010; COD 4317123). The relaxed volume is the same. In the measured cell, the relaxed fractional coordinates put every atom within 0.07 Å of its measured place.", "The measured optical gap is about 7 eV, between 10 K and room temperature, from the excitation spectra of Eu²⁺, taken here to be of the form with space group P-42_1m (Hölsä et al., ECS Transactions, 2008).", "The measured first step of the 4f–5d absorption, at the band's low-energy edge, of dilute Eu²⁺ in this crystal is 2.82 eV (assessed by Dorenbos, Journal of Materials Chemistry C, 2023).", "The measured Stokes shift of dilute Eu²⁺ in this crystal is 0.19 eV (assessed by Dorenbos, Journal of Materials Chemistry C, 2023).", "The measured 5d–4f emission of dilute Eu²⁺ in this crystal is 2.63 eV, from the absorption and Stokes shift (assessed by Dorenbos, Journal of Materials Chemistry C, 2023).", "Measured: formation enthalpy -921.74 kcal/mol (298 K).", "Measured: optical gap 7.29 eV (powder, 10 K, host exciton peak in synchrotron VUV excitation spectrum).", "Measured: volume 13.81 Å³/atom (293 K, diffraction)."], "structure": {"cell": {"a": 8.013, "c": 5.163}, "sites": [["Sr", "4e", 0.1653, 0.6653, 0.492], ["Mg", "2a", 0, 0, 0], ["Si", "4e", 0.3613, 0.8613, 0.0561], ["O", "2c", 0, 0.5, 0.8369], ["O", "4e", 0.3601, 0.8601, 0.7454], ["O", "8f", 0.0794, 0.1899, 0.8019]], "relaxed_in": "r²SCAN", "before_relaxation": {"source": "a measured one from the Crystallography Open Database", "space_group": "P-42_1m", "cell": {"a": 8.011, "c": 5.164}, "sites": [["Sr", "4e", 0.1659, 0.6659, 0.4926], ["Mg", "2a", 0, 0, 0], ["Si", "4e", 0.3647, 0.8647, 0.0542], ["O", "2c", 0, 0.5, 0.842], ["O", "4e", 0.3616, 0.8616, 0.7494], ["O", "8f", 0.0788, 0.1947, 0.8111]]}}, "notes_on_the_results": {"notes": ["Through its 8 O, Sr shares a face with 1 Sr, edges with 4 Sr and 3 Si, and corners with 4 Mg and 3 Si. Through its 4 O, Mg shares corners with 8 Sr and 4 Si. Through its 4 O, Si shares edges with 3 Sr, and corners with 3 Sr, 2 Mg and 1 Si (Si–O–Si 141°).", "Learned potentials relaxed some other structures of this formula and put them higher, and DFT didn't calculate them, so one may still be lower. The nearest is in space group P2_1/c, and is estimated to lie about 25 meV per atom higher.", "The relaxed crystal is itself among the listed phases, one from the Materials Project, and the Materials Project or the COD lists a sample in its space group.", "No moments survive from a start with parallel spins.", "The band gap is indirect, from Z to Γ. The least direct gap lies at Γ."]}, "run_times": {"relaxation_and_ground_state": ["r²SCAN single point, 2 runs (24 atoms): 21 s (24 k-points, spin-polarised) and 31 s (175 k-points) on 4 vCPUs (AMD EPYC).", "r²SCAN relaxation (24 atoms, 24 k-points, 4 steps): 18 s on 4 vCPUs (AMD EPYC).", "r²SCAN single point with band energies (24 atoms, 24 k-points, bands at 39 k-points): 8 s on 16 vCPUs (AMD EPYC).", "r²SCAN single point with band energies (24 atoms, 24 k-points, bands at 13 k-points): 22 s on 4 vCPUs (AMD EPYC).", "Together these used 8.3 vCPU-minutes."]}}